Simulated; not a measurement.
{"series": "HCl* → Cl* + H* on Al₃Ta(110)", "what_changes": "the layer that covers the face", "about": "These values are gathered from the members' own records, and the series may have further members that aren't given here. A pair of members is compared in the methods that have both. The methods disagree on it if two put it in opposite orders, each by more than any stated margin, and it's otherwise too close to tell if one is within that margin. Signs are counted likewise. A percentage is null where the mean size is within the margin. Agreement between methods doesn't show that they're right.", "quantities": [{"quantity": "the top above the free molecule, in eV", "methods_and_checks": ["Plane-wave PAW DFT. rev-vdW-DF2 made the structures and vibrations, from starts that learned potentials proposed, and r²SCAN+rVV10, optB88-vdW and RPBE are single points on those structures. optB88-vdW is close kin to rev-vdW-DF2, so their agreement shows little. RPBE has no dispersion, so it binds large fragments too weakly, to the slab and to each other. A star marks what is adsorbed. Energies are electronic, with no zero-point energy unless they say so. PET-MAD ran with D3 dispersion. A covered cell keeps its whole layer, and no barrier to getting through that is counted. Against 15 barriers of small molecules on Ru, Rh, Ir and NiAl, derived from measurements (three are those of functionals that match molecular beams, one of them RPBE), the mean absolute error was 0.41 eV (46% of the mean size) in rev-vdW-DF2, 0.50 (55%) in r²SCAN+rVV10, 0.35 (39%) in optB88-vdW and 0.16 (18%) in RPBE. On average rev-vdW-DF2 put the 7 from the gas 0.56 eV (77%) too low, the 5 splittings on the surface 0.29 eV (31%) too low and the 3 recombinations 0.28 eV (22%) too high. In rev-vdW-DF2, 29 differences between them of over 0.2 eV (0.87 on average) were 58% off, and 86% had the right sign. So rev-vdW-DF2 missed our pass mark (0.2 eV and 25%, with differences under 50% off and 85% right in sign). RPBE met it. Trends between faces are barely tested. No measured case had a halogen, a precursor or a large ligand, or was on Mo or a silicide. That check is of clean faces. Among spectators only two values were checked, water's binding among O on Ru and CO's barrier to burning among O on Rh (with 0.44 of a layer, against the measured 0.5), and the mean absolute error was 0.18 eV (20% of the mean size) in rev-vdW-DF2, 0.33 (37%) in r²SCAN+rVV10, 0.18 (21%) in optB88-vdW and 0.27 (30%) in RPBE. These are too few for a pass."], "members": [{"member": "none", "rev-vdW-DF2": -0.13, "r²SCAN+rVV10": -0.12, "optB88-vdW": -0.12, "RPBE": 0.2}, {"member": "Cl*, 12 in the cell, or 8.6 a nm²", "note": "Its own record lists doubts. ", "r²SCAN+rVV10": 0.48, "optB88-vdW": 0.5, "RPBE": 1.23}, {"member": "C*, 13 in the cell, or 9.3 a nm²", "note": "Its own record lists doubts. ", "r²SCAN+rVV10": -0.12, "optB88-vdW": 0.06, "RPBE": 0.47}]}]}